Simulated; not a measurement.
{"formula": "PrBi", "space_group": "Fm-3m", "property": "Seebeck coefficient against doping and temperature", "of": {"carriers": "holes"}, "method": {"name": "Boltzmann equation at a constant relaxation time, on r²SCAN's bands with spin–orbit coupling and without rVV10", "program": "VASP 6.6.1 and BoltzTraP2 26.3.1", "known_error": "In our tests on six undoped semimetals at 300 K, it had the wrong sign in four, and missed the measured coefficients by 9 to 177 μV/K. In later tests with our DFT code on ScAs and WSi₂, whose bands overlap by over 1 eV, it had the right signs, and missed their small coefficients by up to 7 μV/K. Our only test on a doped crystal whose bands overlap by over 0.1 eV in r²SCAN was Cu₃SbSe₄, which is really a semiconductor, and there it missed measured coefficients by up to 340 μV/K."}, "notes": ["The bands are VASP's, with its own PAW files, since our DFT code can't give spin–orbit coupling with the PAW files that we made to hold 4f in the core. So their gap without the coupling can differ from the ground state's.", "Each mass is that of one parabolic band with as many holes and the same conductivity or Seebeck coefficient. Those are of the holes alone, and count the undoped crystal's own among them.", "While one sign of carrier conducts, the coefficient depends on how the relaxation time changes with energy, and not on its length. The second set of values has scattering in proportion to the density of states, which in doped crystals missed measurements by more, nearly always falling short, and sometimes had the wrong sign. Among undoped semimetals it had the measured sign in CoSi, NbP, NbAs, TaAs and ScAs, but on r²SCAN's bands not in Fe₂VAl.", "Doping only moves the Fermi level in the static crystal's bands, which is crude at 10²¹ per cm³. Phonon drag and polarons are left out, and whether the crystal can be so doped or so heated isn't calculated.", "The remaining notes are on the crystal's structure and ground state.", "Pr is calculated as trivalent, with its 4f electrons held in the core, so their moment and levels are left out. Its PAW file is pslibrary's, regenerated with an added f projector that was set by agreement with VASP.", "The ground state's values with spin–orbit coupling are our DFT code's without it, plus the changes that VASP finds in r²SCAN, since our DFT code can't add it with our PAW files that hold 4f electrons in the core."], "caution": "Some of these results are doubtful; see the notes after them.", "structure": {"cell": {"a": 6.521}, "sites": [["Pr", "4a", 0, 0, 0], ["Bi", "4b", 0.5, 0.5, 0.5]], "relaxed_in": "r²SCAN+rVV10", "starting_structure": "a measured one from the Crystallography Open Database"}, "values": {"net_doping_per_cm3": [1e+18, 1e+19, 1e+20, 1e+21], "seebeck_coefficient_microvolt_per_K": {"300 K": [-13, -13, -13, 14], "600 K": [-23, -23, -21, 21], "900 K": [-27, -27, -24, 24]}, "seebeck_coefficient_with_scattering_by_density_of_states_microvolt_per_K": {"300 K": [-7, -7, -6, 4], "600 K": [-2, -2, 1, 11], "900 K": [3, 3, 6, 12]}, "conductivity_over_relaxation_time_1e18_per_ohm_m_s": {"300 K": [100, 100, 96, 90], "600 K": [100, 100, 98, 94], "900 K": [100, 100, 100, 99]}, "undoped_seebeck_coefficient_microvolt_per_K": {"300 K": -13, "600 K": -23, "900 K": -27}, "undoped_seebeck_coefficient_with_scattering_by_density_of_states_microvolt_per_K": {"300 K": -7, "600 K": -3, "900 K": 3}, "undoped_conductivity_over_relaxation_time_1e18_per_ohm_m_s": {"300 K": 100, "600 K": 100, "900 K": 100}, "undoped_carriers_of_each_sign_per_cm3": {"300 K": 4.7e+20, "600 K": 4.9e+20, "900 K": 5.2e+20}, "fermi_level_below_the_valence_band_top_eV": {"300 K": [0.83, 0.83, 0.85, 1.08], "600 K": [0.84, 0.84, 0.86, 1.08], "900 K": [0.84, 0.84, 0.86, 1.08]}, "conductivity_mass_in_electron_masses": {"300 K": [0.25, 0.25, 0.26, 0.32], "600 K": [0.26, 0.26, 0.26, 0.32], "900 K": [0.26, 0.26, 0.27, 0.33]}, "seebeck_mass_in_electron_masses": {"300 K": [0.31, 0.31, 0.32, 0.56], "600 K": [0.32, 0.32, 0.33, 0.54], "900 K": [0.35, 0.35, 0.36, 0.55]}, "highest_power_factor_over_relaxation_time_1e10_W_per_m_K2_s": {"300 K": 1.8, "600 K": 4.0, "900 K": 5.7}, "doping_at_that_power_factor_per_cm3": {"300 K": 1e+21, "600 K": 1e+21, "900 K": 1e+21}, "seebeck_coefficient_at_that_power_factor_microvolt_per_K": {"300 K": 14, "600 K": 21, "900 K": 24}, "overlap_of_these_bands_eV": 1.06}, "ground_state": {"method": "r²SCAN+rVV10", "program": "our DFT code", "energy_above_hull_meV_per_atom": 0, "magnetic_order_without_4f_moments": "none"}, "notes_on_the_results": {"notes": ["The undoped crystal's own electrons and holes change the coefficient by 10 μV/K or more up to 10²⁰ per cm³ at 300 K, up to 10²¹ at 600 K and up to 10²¹ at 900 K, and the second set's often at heavier doping and lower temperature too. Those values, of which some even have their sign reversed, hang on the overlap, and on giving electrons and holes the same relaxation time. r²SCAN can close a real gap. In our DFT code and without spin–orbit coupling, HSE06 gives these bands no gap.", "The bands have an overlap of 1.06 eV, against an overlap of 0.94 eV without spin–orbit coupling. A narrow gap or an overlap can change much with the method, and these results with it. The 4f electrons of Pr are held in the core. That leaves out their moments, which would scatter the carriers, and their levels, which may lie in the gap and trap them.", "Within 0.3 eV of their top, the valence bands have maxima at Γ (one valley, shared by 2 bands).", "BoltzTraP2 interpolated the bands from 598 k-points that symmetry leaves distinct, and misses further points in and around the overlap by about 1 meV.", "If the real crystal has a gap, even HSE06 may leave it too narrow or closed, since the structure was relaxed without one, which can move the bonds that set it.", "The undoped values hang on the overlap, and the coefficient above all on the assumption that electrons and holes have the same relaxation time. At 900 K the two sets disagree even in its sign, so the bands alone don't settle it.", "The highest power factor is sought among the dopings of 10¹⁷ to 10²¹ per cm³ that give the coefficient the carriers' own sign, and leave the Fermi level within 0.5 eV of the overlap. At 300, 600 and 900 K it is still rising at one of those limits. At 300, 600 and 900 K its coefficient is under 100 μV/K in size, so the carriers' own conduction of heat would leave a poor thermoelectric."]}, "run_times": {"this_property": ["VASP, r²SCAN single point, 2 runs (2 atoms): 18 s (4×4×4 k-mesh, light settings) and 53 s (12×12×12 k-mesh) on 4 vCPUs (AMD EPYC).", "VASP, r²SCAN single point with band energies (2 atoms, 9×9×9 k-mesh, bands at 72 k-points): 1.9 min on 4 vCPUs (Intel Xeon).", "VASP, r²SCAN+SOC single point with band energies, 4 runs (2 atoms, 9×9×9 k-mesh): from 10 min (bands at 29 k-points) to 35 min (bands at 245 k-points) on 4 vCPUs, summing to 88 min.", "BoltzTraP2, band interpolation and Boltzmann transport (2 atoms, 8 bands, 598 irreducible k-points): 27 s on 4 vCPUs (AMD EPYC).", "BoltzTraP2, band interpolation and search for valleys (2 atoms, 8 bands, 598 irreducible k-points): 24 s on 4 vCPUs (AMD EPYC).", "Together these used 6.1 vCPU-hours."]}}